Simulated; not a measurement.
{"formula": "Sc2CoZnC", "space_group": "P4/mmm", "property": "magnetic moments under pressure", "method": {"name": "r²SCAN, from cells of slightly less and more volume with the shape and atoms relaxed, at 0 K", "program": "dft", "known_error": "In our tests of r²SCAN on three strongly magnetic metals, the net moment's fall with pressure was within 12% of the measured one in two of them, but three times too small in YFe₂, and in 29 crystals whose d ln m/d ln V was 1 or more, another meta-GGA found no magnetic order in half, and typically differed by a factor of two in the rest."}, "notes": ["The remaining notes are on the crystal's structure and ground state.", "r²SCAN puts the magnetic metals Cr, Fe and Co too low in energy beside many of their compounds, so one that has been made can seem unstable, most of all where that element is among its competing phases.", "r²SCAN can give a metal moments that are too large, or that the real one lacks, and can choose the wrong order."], "values": {"log_moment_slope_with_log_volume": 3.74, "hydrostatic_bulk_modulus_GPa": 118}, "structure": {"cell": {"a": 4.57, "c": 3.601}, "sites": [["Sc", "2e", 0, 0.5, 0.5], ["Co", "1a", 0, 0, 0], ["Zn", "1c", 0.5, 0.5, 0], ["C", "1b", 0, 0, 0.5]], "relaxed_in": "r²SCAN", "starting_structure": "a calculated one from the Open Quantum Materials Database"}, "ground_state": {"method": "r²SCAN", "program": "dft", "energy_above_hull_meV_per_atom": 51, "magnetic_order": "antiferromagnetic"}, "notes_on_the_results": {"notes": ["With 2% less and more volume (steps of 0.02 in ln V), and the shape and atoms relaxed, in the same magnetic order, the pressure changes by +2.45 and −2.26 GPa, which is a bulk modulus of 118 GPa. Each 1% of volume changes a by 0.37% and c by 0.26%.", "The integral of the spin density's size, which is 0.27 μB per atom, changes by −7.76% when squeezed and by +7.19% when stretched, so d ln m/d ln V is 3.74."]}, "run_times": {"this_property": ["r²SCAN relaxation in a fixed cell, 5 runs (10 atoms, 576 k-points, spin-polarised, 1 step): 10 to 17 s each on 16 vCPUs, summing to 73 s."]}}